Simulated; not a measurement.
{"formula": "C6H12MnN8O2", "space_group": "C2/c", "property": "band gap", "method": {"name": "HSE06, without phonons or spin–orbit coupling", "program": "dft", "known_error": "In our tests on eight chalcogenides of divalent manganese, HSE06 missed the measured gap by 0.3 eV on average, and was about 1 eV too narrow in the one oxide."}, "notes": ["Excitations within a partly filled d shell can absorb light far below this gap.", "Coordinates of k are in the reciprocal axes of the conventional cell.", "The remaining notes are on the crystal's structure and ground state.", "r²SCAN makes azides too stable beside N₂. So an azide can seem stable though the real one would release energy by giving off N₂.", "r²SCAN+rVV10 can choose the wrong magnetic order, or give one to a crystal that really has none."], "values": {"band_gap_eV": 2.57, "gap_type": "indirect", "valence_top_at": "zone-boundary point k = (1, 0, −0.5)", "conduction_bottom_at": "zone-boundary point k = (0.5, 0.5, 0)", "least_direct_gap_eV": 2.75, "least_direct_gap_at": "zone-boundary point k = (0.5, 0.5, 0)"}, "structure": {"cell": {"a": 20.08, "b": 7.635, "c": 7.156, "beta": 92.66}, "sites": [["Mn", "4c", 0.25, 0.25, 0], ["C", "8f", 0.0315, 0.1973, 0.7932], ["C", "8f", 0.0325, 0.1036, 0.2922], ["C", "8f", 0.0693, 0.2695, 0.3323], ["O", "8f", 0.1757, 0.064, 0.0626], ["N", "8f", 0.0629, 0.0472, 0.835], ["N", "8f", 0.1824, 0.4668, 0.0641], ["N", "8f", 0.1964, 0.4001, 0.6365], ["N", "8f", 0.2093, 0.265, 0.7097], ["H", "8f", 0.0387, 0.364, 0.4045], ["H", "8f", 0.0582, 0.3175, 0.8293], ["H", "8f", 0.0846, 0.3307, 0.2026], ["H", "8f", 0.1147, 0.2439, 0.4165], ["H", "8f", 0.1368, 0.0513, 0.9727], ["H", "8f", 0.1875, 0.0532, 0.6102]], "relaxed_in": "r²SCAN+rVV10", "starting_structure": "a measured one from the Crystallography Open Database"}, "ground_state": {"method": "r²SCAN+rVV10", "program": "dft", "energy_above_hull_meV_per_atom": 247, "band_gap_eV": 1.2, "magnetic_order": "antiferromagnetic"}, "notes_on_the_results": {"notes": ["The remaining notes are on the crystal's structure and ground state.", "Its volume ends 7% smaller than in the measured structure from which it began. The calculation leaves out thermal and zero-point expansion."]}, "run_times": {"this_property": ["HSE06 single point with band energies (58 atoms, 15 k-points, bands at 6 k-points, spin-polarised): 80 s on 16 vCPUs (AMD EPYC)."]}}